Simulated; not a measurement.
{"formula": "SrCuInSe3", "space_group": "P2_1/m", "property": "band gap under pressure", "method": {"name": "r²SCAN+rVV10, from cells of slightly less and more volume with the shape and atoms relaxed, at 0 K", "program": "dft", "known_error": "In our tests of r²SCAN on nine mostly stiff crystals without moments, the gap's dE/d ln V was on average 1.0 eV from the measured one and its dE/dP 7 meV per GPa, though a soft crystal's error per GPa can be many times that."}, "notes": ["The remaining notes are on the crystal's structure and ground state.", "r²SCAN+rVV10 puts Cu's and Ag's filled d levels too high, so such a compound's gap is typically 0.6 to 1.1 eV too narrow, and can close."], "values": {"gap_slope_with_pressure_meV_per_GPa": 94.0, "gap_slope_with_log_volume_eV": -4.75, "least_direct_gap_slope_with_log_volume_eV": -4.72, "hydrostatic_bulk_modulus_GPa": 50.5}, "structure": {"cell": {"a": 8.383, "b": 4.06, "c": 8.783, "beta": 103.79}, "sites": [["Sr", "2e", 0.1845, 0.25, 0.2462], ["Cu", "2e", 0.065, 0.25, 0.574], ["In", "2e", 0.6677, 0.25, 0.153], ["Se", "2e", 0.1084, 0.25, 0.8641], ["Se", "2e", 0.5625, 0.25, 0.8388], ["Se", "2e", 0.7683, 0.25, 0.4693]], "relaxed_in": "r²SCAN+rVV10", "starting_structure": "a calculated one from the Open Quantum Materials Database"}, "ground_state": {"method": "r²SCAN+rVV10", "program": "dft", "energy_above_hull_meV_per_atom": 44, "band_gap_eV": 0.58, "magnetic_order": "none"}, "notes_on_the_results": {"notes": ["With 2% less and more volume (steps of 0.02 in ln V), and the shape and atoms relaxed, the pressure changes by +1.05 and −0.97 GPa, which is a bulk modulus of 50.5 GPa. Each 1% of volume changes a by 0.51%, b by 0.26% and c by 0.25%, and the angles too.", "The r²SCAN+rVV10 gap changes by +96 meV when squeezed and by −94 meV when stretched, so dE/d ln V is −4.75 eV and dE/dP is 94.0 meV per GPa.", "The least direct gap changes by +95 meV when squeezed and by −94 meV when stretched, so its dE/d ln V is −4.72 eV and its dE/dP is 93.4 meV per GPa."]}, "run_times": {"this_property": ["r²SCAN+rVV10 relaxation in a fixed cell, 9 runs (12 atoms, 144 k-points): from 13 s (1 step) to 85 s (6 steps) on 16 vCPUs, summing to 5.2 min.", "r²SCAN+rVV10 single point with band energies, 3 runs (12 atoms): from 12 s to 31 s (both of those: 80 k-points, bands at 61 k-points) on 16 vCPUs, summing to 56 s.", "Together these used 99 vCPU-minutes."]}}